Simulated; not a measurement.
{"what": "The least recoil energy that knocks MoO off a surface, as in sputtering and in the ion step of plasma atomic layer etching", "surface": "a monolayer of MoS₂, then modified (S replaced by 2 O: 12 in the cell, or 8.6 per nm²)", "kick": "It's given to the group MoO, led by its Mo, with ligands that it shared with its neighbours, along the outward normal. All its atoms get the same velocity, whereas a real collision usually hits one. Of a recoil of the Mo alone, only 86% would be the motion of the group as a whole, so its threshold could be quite different.", "series": "Other records change the material, its ending, the modifier, its coverage, the kicked atoms or the angle.", "method": "Born–Oppenheimer molecular dynamics in plane-wave PAW DFT, with r²SCAN in VASP, a cutoff of 400 eV and no dipole correction. It has Γ alone, Gaussian smearing of 0.08 eV, whose free energy it follows, and the PAW files Mo, O and S.", "search": "The kicked atoms are given one common velocity, and the rest start still, at 0 K. Velocity Verlet moves them on VASP's forces, with no thermostat and a time step that keeps each move under about 0.1 Å. As bonds stretch, the electrons are solved again from spin-polarised starts, and a lower state is taken. A trial near the threshold then goes back to about where that state became the lower. The energy that it still gains is added to the outward motion of the kicked atoms and their ligands. A trial ends once the leading atom has turned back, or has come clear, with whatever it carries, by 2.5 Å more than the covalent radii's sum and at least 4 Å, or by 0.8 Å less once it's over the whole slab and pulled by under 0.2 eV/Å. One that does neither in 1.6 ps or 700 steps, or that nears the slab's next image, counts as not leaving. One that is clear counts as leaving if it has energy to spare. That is its kinetic energy along the normal, less the binding that remains and the numerical drift of the total energy, of which a hot molecule, or one with atoms that weren't kicked, is charged only its rise's share. The binding comes from the slab and the fragment calculated apart, each neutral and as it stands. Kicks are tried until one that takes it off and one that doesn't lie within 6%. That assumes that a stronger kick never does less, which can fail where the atom runs into others or can take them with it. Where that seemed likely, a weaker kick was tried too.", "limits": "This is one site and one direction, and counts only the first flight. What leaves is taken to be neutral, and the electrons stay in their lowest state that was found. Their total spin is free to change, which a real flight may be too quick for, and would then cost more. There are no vibrations, which would spread the threshold, and no spin–orbit coupling, which would lower it for a heavy open-shell atom. It isn't the ion energy at which sputtering begins, since an ion passes on only part of its energy, and that has to be turned outwards.", "check_against_measurements": "Three thresholds in r²SCAN were checked against electron-beam damage. A threshold's largest part is the energy to free an atom, which was checked by 24 elements' cohesive energies, without zero-point or spin–orbit terms. In r²SCAN those are a mean of 0.36 eV (6%) off, and the differences between elements 0.51 eV (25%), of which 94% have the right sign. The three thresholds meet the marks that were set beforehand, and those differences miss theirs, of 20%. Neither check has a surface of this sort, so it's unchecked.", "slab": "Mo₁₆O₂₄S₂₀, over 140 Å². The sheet has the bulk crystal's lattice, and hangs free. The modified layer is the lowest, in r²SCAN+rVV10 in our DFT code, of those that learned potentials proposed after 24,280 trial structures. A plasma leaves a layer that is less ordered, and often thicker. Its lattice is r²SCAN+rVV10's, from our DFT code. Its free atoms were relaxed in r²SCAN in VASP, to a largest force of 0.04 eV/Å.", "threshold_in_r²SCAN": {"eV": 15.3, "between_eV": [14.91, 15.73], "found": "as the middle of those two kicks, to within 2.7%", "the_Mo_leaves_just_above_it_as": "MoO₄S"}, "the_kicked_atoms": {"about": "In r²SCAN, before the kick. Bonds are judged by distance, up to 1.25 times the covalent radii's sum, but none is counted between a compound's cations, and only one for an H on a non-metal. Bader's charges scatter by about 0.1 e between like atoms.", "kicked_mass_Da": 111.9, "depth_of_the_Mo_under_the_highest_atom_Å": 3.73, "bonds_to_the_rest_Å": {"Mo–S": [2.42, 2.44, 2.47], "Mo–O": [2.11, 2.17, 2.26], "O–Mo": [2.12, 2.12]}, "bonds_within_the_group_Å": {"Mo–O": [1.96]}, "in_the_way": "Going straight, a kicked Mo would pass 1.89 Å from O 30. They're 2.17 Å apart at rest, and their covalent radii sum to 2.20. So it probably has to squeeze past, and the threshold may not be a measure of its bonds alone.", "Bader_charges_e": {"the_kicked_Mo": 1.69, "the_whole_group": 0.81, "mean_of_the_atoms_that_hold_it": {"Mo": 1.42, "O": -0.9, "S": -0.53}}, "the_slab's_gap_on_these_k_points_eV": 0.8}, "frozen_removal_energy": {"about": "The energy to take the kicked atoms far away with every atom frozen, theirs and the slab's, as single points on the r²SCAN structure. The slab and the free atoms are each neutral, and each the lowest that a few starting spins led to. The other methods start from r²SCAN's electronic states, and only rVV10 has long-range dispersion. Nothing relaxes, so it's more than a desorption energy.", "eV": {"r²SCAN": 13.71, "r²SCAN+rVV10": 14.16, "PBEsol": 14.68, "RPBE": 11.99, "HSE06": 13.72}, "the_methods": "agree that it costs energy", "spread_eV": 2.68, "spread_%_of_r²SCAN's": 19.6, "moments_in_r²SCAN_μB": {"free MoO": 4, "the slab that is left": 1.97}}, "trials_in_r²SCAN": [{"kick_eV": 12.67, "outcome": "the Mo turned back", "after_fs": 220, "steps_calculated": 112, "highest_rise_of_the_group's_centre_Å": 3.8, "gained_by_changes_of_spin_state_eV": 0.04, "drift_of_the_total_energy_%_of_the_kick": 1.0}, {"kick_eV": 14.91, "outcome": "the Mo turned back", "after_fs": 246, "steps_calculated": 126, "highest_rise_of_the_group's_centre_Å": 4.74, "gained_by_changes_of_spin_state_eV": 0.08, "drift_of_the_total_energy_%_of_the_kick": 1.2}, {"kick_eV": 15.73, "outcome": "MoO₄S leaves", "after_fs": 573, "steps_calculated": 228, "highest_rise_of_the_group's_centre_Å": 7.36, "kinetic_energy_along_the_normal_eV": 0.46, "binding_that_remains_eV": 0.14, "spare_eV": 0.25, "gained_by_changes_of_spin_state_eV": 0.09, "drift_of_the_total_energy_%_of_the_kick": 1.3}, {"kick_eV": 16.6, "outcome": "MoO leaves", "after_fs": 238, "steps_calculated": 110, "highest_rise_of_the_group's_centre_Å": 6.25, "kinetic_energy_along_the_normal_eV": 1.18, "binding_that_remains_eV": 0.78, "spare_eV": 0.27, "gained_by_changes_of_spin_state_eV": 0.09, "drift_of_the_total_energy_%_of_the_kick": 1.2}, {"kick_eV": 19.5, "outcome": "MoO leaves", "after_fs": 144, "steps_calculated": 80, "highest_rise_of_the_group's_centre_Å": 5.62, "kinetic_energy_along_the_normal_eV": 4.82, "binding_that_remains_eV": 0.71, "spare_eV": 4.02, "gained_by_changes_of_spin_state_eV": 0.05, "drift_of_the_total_energy_%_of_the_kick": 0.6}], "the_slowest_flight_that_left": {"about": "In r²SCAN, after the kick of 15.73 eV. The rise, the kinetic energy and the pull are along the normal, for the centre of mass of the kicked atoms with any ligands that hung on them, less any that have broken away. Their moment is that within the PAW spheres, which hold only part of it.", "columns": ["fs", "rise_Å", "kinetic_energy_eV", "the_cell's_potential_energy_eV", "pull_back_eV_per_Å", "moment_μB"], "rows": [[10.07, 0.51, 13.27, 2.33, 7.85, 0.0], [21.59, 1.02, 10.27, 4.33, 2.46, 1.1], [33.95, 1.53, 9.72, 4.88, 1.02, 1.5], [47.15, 2.06, 8.69, 5.97, 2.89, 1.71], [61.31, 2.58, 6.88, 6.91, 3.91, 1.69], [75.35, 3.03, 4.99, 8.08, 3.97, 2.09], [93.26, 3.51, 3.48, 9.52, 2.39, 2.4], [115.81, 4.02, 2.55, 10.62, 2.03, 2.55], [143.52, 4.53, 1.39, 10.88, 2.51, 2.53], [184.24, 5.01, 0.53, 11.34, 0.78, 2.77], [247.9, 5.5, 0.19, 11.07, 0.59, 2.73], [344.54, 6.01, 0.22, 11.66, -0.07, 2.73], [434.11, 6.51, 0.13, 11.85, 0.31, 2.87], [509.11, 7.02, 0.2, 10.18, 0.93, 1.83]], "hardest_pull_eV_per_Å": 7.93, "at_a_rise_of_Å": 0.6, "as_MoO₄S_comes_clear": {"angle_from_the_normal_deg": 55, "kinetic_energy_of_its_sideways_motion_eV": 0.93, "kinetic_energy_of_its_rotation_and_vibration_eV": 2.78, "kinetic_energy_of_the_slab_eV": 2.24, "largest_move_of_an_atom_of_the_slab_Å": 1.91}}, "tests_of_the_method": {"The frozen removal energy in r²SCAN on a shifted 2×2 mesh": {"eV": 13.84, "difference_eV": 0.12, "difference_%": 0.9}}, "structure": {"about": "In Å, with atoms counted from 0.", "cell": [[12.693, 0.0, 0.0], [-6.346, 10.992, 0.0], [0.0, 0.0, 19.3]], "symbols": ["S", "S", "S", "S", "S", "S", "S", "S", "S", "S", "S", "S", "S", "S", "S", "S", "Mo", "Mo", "O", "O", "O", "Mo", "Mo", "Mo", "Mo", "Mo", "Mo", "S", "S", "O", "O", "O", "O", "O", "O", "O", "O", "O", "S", "Mo", "Mo", "Mo", "Mo", "Mo", "Mo", "S", "O", "O", "O", "O", "O", "O", "O", "O", "Mo", "Mo", "O", "O", "O", "O"], "positions": [[1.522, 0.88, 1.935], [-0.145, 3.657, 2.063], [-1.631, 6.384, 2.021], [-3.201, 9.234, 2.207], [4.732, 0.845, 1.901], [3.128, 3.658, 1.769], [1.57, 6.398, 1.686], [0.045, 9.186, 1.839], [7.946, 0.908, 1.991], [6.392, 3.676, 1.821], [4.842, 6.468, 1.81], [3.206, 9.172, 1.978], [11.066, 0.737, 2.282], [9.514, 3.688, 2.285], [7.934, 6.422, 2.209], [6.297, 9.201, 2.292], [3.13, 1.879, 3.4], [1.607, 4.645, 3.364], [1.682, 1.247, 4.67], [4.515, 6.241, 4.519], [0.735, 4.926, 7.033], [-4.813, 10.378, 3.847], [0.104, 7.341, 3.367], [-1.448, 10.005, 3.549], [3.108, 7.196, 3.328], [6.148, 7.147, 3.731], [4.63, 9.687, 3.946], [-3.196, 9.261, 6.469], [-1.65, 11.938, 5.021], [-2.344, 8.883, 5.072], [2.966, 8.719, 4.637], [8.002, 8.284, 4.23], [0.158, 9.08, 4.568], [-4.19, 10.209, 5.87], [-3.731, 8.01, 6.865], [-2.26, 9.934, 7.291], [5.666, 8.557, 5.048], [-0.346, -0.027, 4.686], [3.183, 3.746, 4.937], [0.105, 1.775, 3.62], [-1.421, 4.68, 3.91], [6.221, 1.858, 3.423], [4.702, 4.564, 3.312], [9.137, 1.884, 3.881], [7.645, 4.507, 3.714], [-0.159, 3.975, 6.492], [0.322, 3.808, 4.77], [6.069, 3.59, 4.548], [11.028, 2.599, 4.286], [9.547, 0.008, 4.446], [-1.488, 4.513, 6.08], [-0.175, 2.638, 6.951], [8.701, 3.293, 5.001], [9.448, 5.517, 4.297], [-2.978, 7.398, 3.813], [1.573, 9.995, 3.566], [1.161, 11.933, 4.65], [7.119, 5.965, 4.933], [-1.191, 6.593, 4.675], [1.59, 6.386, 4.444]], "held_atoms": [], "kicked_atoms": [55, 32], "direction_of_the_kick": [0, 0, 1], "moves_of_over_0.2_Å_by_the_end_of_the_trial_at_15.73_eV": {"S 0": [-0.47, -0.24, 0.88], "S 1": [-0.27, -0.19, 0.69], "S 2": [-0.26, -0.01, 0.76], "S 3": [-0.3, -0.11, 0.96], "S 4": [-0.24, -0.16, 0.96], "S 5": [-0.19, -0.24, 0.73], "S 6": [-0.27, -0.2, 0.84], "S 7": [-0.06, 0.06, 1.91], "S 8": [-0.33, -0.03, 0.96], "S 9": [-0.3, -0.15, 0.91], "S 10": [-0.36, -0.12, 1.07], "S 11": [-0.34, -0.14, 1.17], "S 12": [-0.5, -0.09, 1.12], "S 13": [-0.32, -0.26, 0.85], "S 14": [-0.42, -0.13, 0.97], "S 15": [-0.4, -0.14, 1.13], "Mo 16": [-0.36, -0.16, 0.76], "Mo 17": [-0.27, -0.32, 0.69], "O 18": [-0.29, -0.11, 0.8], "O 19": [-0.39, -0.24, 1.03], "O 20": [0.73, 0.79, 3.14], "Mo 21": [-0.23, -0.22, 0.93], "Mo 22": [-0.2, -0.31, 0.88], "Mo 23": [-0.53, -0.02, 1.16], "Mo 24": [-0.39, -0.3, 0.99], "Mo 25": [-0.33, -0.19, 1.18], "Mo 26": [-0.68, -0.02, 1.14], "S 27": [-0.29, -0.17, 1.04], "S 28": [-0.53, 0.01, 1.03], "O 29": [-0.25, -0.27, 1.11], "O 30": [-0.19, -0.46, 1.02], "O 31": [-0.3, -0.18, 1.06], "O 32": [7.2, 3.4, 7.69], "O 33": [-0.37, -0.28, 1.01], "O 34": [-0.23, -0.14, 1.2], "O 35": [-0.28, -0.06, 0.93], "O 36": [-0.45, -0.14, 0.94], "O 37": [-0.23, 0.04, 0.73], "S 38": [-0.42, -0.25, 0.82], "Mo 39": [-0.39, -0.02, 0.95], "Mo 40": [-0.28, -0.19, 0.66], "Mo 41": [-0.36, -0.11, 0.98], "Mo 42": [-0.34, -0.19, 0.95], "Mo 43": [-0.47, -0.2, 0.94], "Mo 44": [-0.31, -0.21, 0.88], "S 45": [0.25, 1.22, 3.56], "O 46": [-0.32, -0.17, 0.63], "O 47": [-0.33, -0.15, 0.95], "O 48": [-0.39, 0.0, 0.99], "O 49": [-0.18, 0.01, 1.53], "O 50": [1.8, -0.69, 4.59], "O 51": [1.65, -1.19, 2.29], "O 52": [-0.4, -0.14, 0.95], "O 53": [-0.31, -0.17, 0.88], "Mo 54": [-0.35, -0.12, 0.88], "Mo 55": [6.65, 3.23, 7.31], "O 56": [-0.49, 0.01, 1.07], "O 57": [-0.37, -0.24, 0.98], "O 58": [-0.21, -0.4, 0.83], "O 59": [-0.33, -0.41, 0.88]}}, "run_times": ["r²SCAN relaxation in VASP (60 atoms): 1,520 s on 16 vCPUs (AMD EPYC).", "single point in VASP (r²SCAN), 7 runs (54 to 60 atoms): 104 to 1,057 s each on 16 vCPUs (AMD EPYC).", "single points of a free atom or molecule in VASP, in several spin states (r²SCAN), 4 runs (2 to 6 atoms): 267 to 628 s each on 16 vCPUs (AMD EPYC, Intel Xeon).", "a leg of a r²SCAN trajectory in VASP, 30 runs (60 atoms): 1,085 to 5,871 s each on 16 vCPUs (AMD EPYC, Intel Xeon).", "single points in VASP (r²SCAN, r²SCAN+rVV10, PBEsol, RPBE), 2 runs (58 to 60 atoms): 237 to 426 s each on 16 vCPUs (AMD EPYC).", "single points of a free atom or molecule in VASP, in several spin states (r²SCAN, r²SCAN+rVV10, PBEsol, RPBE) (2 atoms): 416 s on 16 vCPUs (Intel Xeon).", "r²SCAN single point in VASP, with Bader's charges by critic2 (60 atoms): 157 s on 16 vCPUs (AMD EPYC).", "single points in VASP (r²SCAN, HSE06), 2 runs (58 to 60 atoms): 492 to 1,351 s each on 16 vCPUs (AMD EPYC).", "single points of a free atom or molecule in VASP, in several spin states (r²SCAN, HSE06) (2 atoms): 554 s on 16 vCPUs (AMD EPYC)."]}